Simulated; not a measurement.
{"formula": "NbRh", "space_group": "P2/m", "property": "surface energy and work function", "of": {"face": "(1 0 -1)", "terminations": ["Nb, with Rh at 0.40 Å beneath it as cut", "Rh, with Nb at 0.34 Å beneath it as cut"]}, "method": {"name": "r²SCAN on a slab", "program": "dft", "known_error": "In our r²SCAN tests, work functions were 0.2 eV too low on average and up to 0.7 (37 faces of 16 crystals), and five elements' mean surface energies within 21% of measurement; compounds' are untested."}, "notes": ["The surface stress is rough: in our test on one face of a metal, it went from 0.8 to 1.9 N/m with the mesh and the thickness.", "The cut breaks 37.5 Nb–Rh (2.73 to 2.87 Å), 4.7 Nb–Nb (2.91 Å) and 4.7 Rh–Rh (2.87 Å) bonds per nm², for the two new faces together.", "The slab's two sides differ, so its energy and stress are their means, and any pair of numbers is in the order of the terminations.", "The slab is bare and stoichiometric. A learned potential (PET-OMat) chose its cut and starting positions, from which r²SCAN relaxed it, with its middle held. A reconstruction may have been missed, and no other thickness was tried.", "The remaining notes are on the crystal's structure and ground state.", "A real form can lie above another if it is made at high pressure or temperature. DFT can also misrank two forms, as r²SCAN puts rutile above anatase, and hcp Co above bcc."], "caution": "The crystal's structure or ground state is in some doubt; see the notes after the results.", "structure": {"cell": {"a": 4.867, "b": 2.838, "c": 7.017, "beta": 104.02}, "sites": [["Nb", "1a", 0, 0, 0], ["Nb", "2m", 0.2553, 0, 0.6654], ["Rh", "1e", 0.5, 0.5, 0], ["Rh", "2n", 0.2558, 0.5, 0.3331]], "relaxed_in": "r²SCAN", "starting_structure": "a calculated one from the Materials Project", "slab": {"atoms": 24, "thickness_A": 17.7, "surface_cell": {"a": 2.84, "b": 7.51, "gamma": 90.0}}}, "values": {"mean_surface_energy_J_per_m2": 2.49, "work_function_eV": [4.59, 4.33], "mean_tensile_surface_stress_averaged_over_directions_N_per_m": 1.8, "outer_atoms_move_out_from_slab_middle_A": [{"Nb": -0.15}, {"Rh": -0.09}]}, "ground_state": {"method": "r²SCAN", "program": "dft", "energy_above_hull_meV_per_atom": 18, "magnetic_order": "none"}, "notes_on_the_results": {"notes": ["Another cut of this face gives 2.49 J/m², as the mean of its two sides.", "Another cut of this face gives 2.45 J/m².", "The remaining notes are on the crystal's structure and ground state.", "Another structure of this formula, a measured one (COD 2310202) in space group P4/mmm, lies 18 meV per atom below the crystal."]}, "run_times": {"this_property": ["The learned potential PET-OMat, first guess at the structure, which DFT may not use (6 atoms): 10 s on 4 vCPUs (Intel Xeon).", "The learned potential PET-OMat, screening and relaxations of candidate slabs, 3 runs (at most 112 atoms): from 41 s (1 face) to 2.3 min (14 faces) on 16 vCPUs (AMD EPYC), summing to 3.7 min.", "r²SCAN relaxation in a fixed cell, 6 runs (cell with vacuum): from 14 s (12 atoms, 104 k-points, 6 steps) to 3.3 min (48 atoms, 39 k-points, 6 steps) on 16 vCPUs (AMD EPYC), summing to 7.8 min.", "r²SCAN single point, 11 runs: from 17 s (6 atoms, 2,400 k-points) to 2.5 min (48 atoms, 80 k-points, cell with vacuum) on 16 vCPUs, summing to 9.8 min.", "Together these used 5.7 vCPU-hours.", "These runs were for 6 cuts of its faces together."]}}